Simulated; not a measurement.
{"formula": "YCoC2", "space_group": "Amm2", "property": "vacancy", "of": {"defect": "Co vacancy", "charge": 0}, "method": {"name": "r²SCAN supercell, relaxed in a fixed cell", "program": "dft", "known_error": "In 25 pure metals the vacancy's energy was 0.3 eV from the measured one on average and up to 1.1 eV off; no alloy or metallic compound was checked, and of magnetic compounds only two oxides, whose O vacancies were 0.3 and 0.9 eV too high."}, "notes": ["It is in a supercell of 64 atoms that repeats every 9.3 Å.", "In the compound the chemical potential of Co is at most its element's, and wherever it is lower, the vacancy costs less by as much.", "The remaining notes are on the crystal's structure and ground state.", "The crystal lies 5 meV per atom above another structure of this formula, one built by analogy with a form of SmCoC₂, in space group Cc.", "r²SCAN puts the magnetic metals Cr, Fe and Co too low in energy beside many of their compounds, so one that has been made can seem unstable, most of all where that element is among its competing phases."], "structure": {"cell": {"a": 3.582, "b": 4.473, "c": 5.958}, "sites": [["Y", "2a", 0, 0, 0], ["Co", "2b", 0.5, 0, 0.3847], ["C", "4e", 0.5, 0.1538, 0.6932]], "relaxed_in": "r²SCAN", "starting_structure": "a calculated one from the Materials Project"}, "values": {"formation_energy_with_its_atom_put_in_its_element_eV": 1.32, "the_same_with_no_atom_moved_eV": 1.76, "element_as": "ferromagnetic fcc Co (space group Fm-3m, lower in r²SCAN than its usual form)", "change_of_net_moment_muB": 0.0}, "ground_state": {"method": "r²SCAN", "program": "dft", "energy_above_hull_meV_per_atom": 5, "magnetic_order": "none"}, "notes_on_the_results": {"notes": ["Relaxing moves the nearest atoms: 4 C by 0.10 Å outwards on average.", "A learned potential (PET-OMat) gave DFT its first guess, and found no other low minimum by pushing the atoms around this vacancy."]}, "run_times": {"this_property": ["The learned potential PET-OMat, relaxations of a supercell with a vacancy (63 atoms, 1 defect position): 55 s on 16 vCPUs (AMD EPYC).", "r²SCAN relaxation in a fixed cell, 2 runs (3×3×3 k-mesh, 5 steps): 30 s (63 atoms) and 40 s (64 atoms) on 16 vCPUs (AMD EPYC).", "r²SCAN single point, 4 runs (63 atoms): from 28 s (3×3×3 k-mesh) to 93 s (192 k-points) on 16 vCPUs (AMD EPYC), summing to 4.8 min.", "r²SCAN single point, 2 runs (4 atoms): 6 s (432 k-points) and 16 s (3,072 k-points) on 4 vCPUs (AMD EPYC).", "Together these used 1.9 vCPU-hours.", "Its runs, timed or not, include those on the perfect crystal, but not any shared ones behind its element's energy."]}}